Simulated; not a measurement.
{"formula": "CaAu2GeSe2S2", "space_group": "C2", "property": "spin–orbit splittings at the band edges", "method": {"name": "r²SCAN with spin–orbit coupling", "program": "dft", "known_error": "In our tests on 11 semiconductors with no atom heavier than tellurium, r²SCAN's split-off energies were typically 5% under the measured ones (in Carrier and Wei, arXiv:cond-mat/0403409), while its gaps are usually too narrow, and its spin splittings have had only one test against measurement (Sakano et al., arXiv:1205.3005)."}, "notes": ["The bands, and so the gap, were made self-consistent with spin–orbit coupling, with no atom moved.", "Coordinates of k are in the reciprocal axes of the conventional cell.", "The remaining notes are on the crystal's structure and ground state.", "The gap in r²SCAN+rVV10 is typically 20 to 30% too narrow, by our tests."], "values": {"r²SCAN_gap_without_the_coupling_eV": 1.28, "r²SCAN_gap_with_the_coupling_eV": 1.2, "valence_top_at": "near k = (1.04, 0, −0.06)", "conduction_bottom_at": "near k = (0.02, 0.01, −0.01)", "valence_spin_splitting_meV": 21, "valence_spin_splitting_coefficient_α_eV_Å": 0.2, "conduction_spin_splitting_meV": 5, "conduction_spin_splitting_coefficient_α_eV_Å": 0.27}, "structure": {"cell": {"a": 10.697, "b": 7.042, "c": 6.424, "beta": 125.86}, "sites": [["Ca", "2a", 0, 0, 0], ["Au", "2b", 0, 0.287, 0.5], ["Au", "2b", 0, 0.7168, 0.5], ["Ge", "2a", 0, 0.513, 0], ["Se", "4c", 0.1667, 0.3127, 0.9663], ["S", "4c", 0.1487, 0.7007, 0.3454]], "relaxed_in": "r²SCAN+rVV10", "starting_structure": "a calculated one from the Open Quantum Materials Database"}, "ground_state": {"method": "r²SCAN+rVV10", "program": "dft", "energy_above_hull_meV_per_atom": 89, "magnetic_order": "none"}, "notes_on_the_results": {"notes": ["Without the coupling, neither edge is a threefold level that lies clear of the other bands, so no split-off energy is given.", "Spins at the valence edge: the band's two branches lie 21 meV apart. The edge lies 0.056 Å⁻¹ from the zone-boundary point k = (1, 0, 0), where time reversal makes them meet, and 6.2 meV higher than the band there. Near that point they part by 2αk, with a linear coefficient α of 0.20 eV Å across [3 0 1] and next to nothing along it. The spins point towards the point or away from it, in a radial pattern, one way where k lies roughly along [3 0 2] and the other way where it lies across that. Their component along any one axis makes up at most 55% of their squared length, with each direction of k weighted by its splitting squared. Rashba's pattern makes up 6% of the spins' squared length, with the same weights.", "Spins at the conduction edge: the band's two branches lie 5.2 meV apart. The edge lies 0.011 Å⁻¹ from Γ, where time reversal makes them meet, and under 1 meV lower than the band there. Near Γ they part by 2αk, with a linear coefficient α of 0.27 eV Å roughly along [1 0 −3], 0.09 along [0 1 0], and next to nothing at right angles to both. The spins point towards the point or away from it, in a radial pattern, one way where k lies along [0 0 1] and the other way where it lies across that. Their component along any one axis makes up at most 89% of their squared length, with each direction of k weighted by its splitting squared. Rashba's pattern makes up 8% of the spins' squared length, with the same weights."]}, "run_times": {"this_property": ["r²SCAN single point, 2 runs (8 atoms): 6 s (48 k-points) and 31 s (192 k-points) on 4 vCPUs (AMD EPYC).", "r²SCAN single point with band energies, 2 runs (8 atoms, 48 k-points): 14 s (bands at 22 k-points) and 41 s (bands at 116 k-points) on 4 vCPUs (AMD EPYC).", "r²SCAN+SOC single point with band energies (8 atoms, 48 k-points, with a search for the band edges over many further k-points): 37 s on 16 vCPUs (AMD EPYC).", "Together these used 16 vCPU-minutes."]}}